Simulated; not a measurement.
{"formula": "Ba2CaSbO6", "space_group": "R-3", "property": "magnetic ground state among collinear orders", "method": {"name": "r²SCAN", "program": "dft", "known_error": "On oxides and halides that come out as metals without a U in our tests, it told rightly whether a magnet has a net moment or is an antiferromagnet in 25 of 44, and gave moments to 32 of 38 that have no magnetic order. Its competing phases and elements may have used any of our builds. Put on one zero, their energies agreed within 0.13 meV per atom in nine of ten, but about one magnetic run in fifty ended in another state."}, "notes": ["The moments are spins alone, and a site's is that within a sphere whose radius is about 0.4 of its atom's shortest bond.", "The values with spin–orbit coupling rest on a further run, with no atom moved and the spins started along c. All the others leave it out.", "r²SCAN can give a metal moments that are too large, or that the real one lacks, and can choose the wrong order."], "caution": "Some of these results are doubtful; see the notes after them.", "structure": {"cell": {"a": 6.007, "c": 14.691}, "sites": [["Ba", "6c", 0, 0, 0.25], ["Ca", "3a", 0, 0, 0], ["Sb", "3b", 0, 0, 0.5], ["O", "18f", 0.0231, 0.4976, 0.2443]], "relaxed_in": "r²SCAN", "starting_structure": "a calculated one from the Open Quantum Materials Database"}, "values": {"magnetic_order": "ferromagnetic", "kind_of_order_is_decided_in_this_method": true, "net_moment_μB_per_formula_unit": 1.0, "magnetisation_T": 0.076, "site_moments_μB": {"O": 0.16}, "spin_polarisation_at_fermi_level_percent": -100, "whole_band_gap_of_the_insulating_spin_eV": 5.18, "with_spin_orbit": {"sizes_of_spin_moments_μB": {"O": 0.16}, "net_spin_moment_μB_per_formula_unit": 1.0}, "without_it_on_the_same_k_points": {"sizes_of_spin_moments_μB": {"O": 0.16}, "net_spin_moment_μB_per_formula_unit": 1.0}, "list_of_orders": [{"order": "parallel spins", "energy_meV_per_magnetic_atom": 0}, {"order": "no moments", "energy_meV_per_magnetic_atom": 9.3}]}, "ground_state": {"method": "r²SCAN", "program": "dft", "energy_above_hull_meV_per_atom": 31}, "notes_on_the_results": {"notes": ["By their coarse meshes of k-points, the list's energies can be several meV off.", "The polarisation is averaged over about 0.1 eV, and is negative since it favours the minority spin.", "This is the lowest state found from nine collinear starts. The list's distances and energies, per O, are from rougher runs with fewer k-points, on the structure relaxed from parallel spins. With the two compared states relaxed and with the full k-points, the best other state lies 8.5 meV per O higher.", "It is a half-metal, with its gap in the majority spin. The crystal's carriers and moments are those of holes in its anions' p bands. A functional without exact exchange spreads such holes too far, and so can a hybrid on the same symmetric structure. A real crystal would probably trap them, on single anions or in bonds between two, and not be a magnetic metal."]}}